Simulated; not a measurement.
{"formula": "CdIn2Se4", "space_group": "P-42m", "property": "phonon spectrum", "method": {"name": "harmonic phonons by finite displacements in r²SCAN+rVV10", "program": "The DFT code for the forces and phonopy 4.13 for the interpolation, with our own scripts for the force constants and sums", "known_error": "In our tests of r²SCAN on insulators without moments, the highest optical frequency at Γ, without any longitudinal shift, was typically 1.3% from the measured one (91 crystals) and the entropy at 298 K 1.2% (62), with nine in ten within about 6 and 4%, but one soft polar mode was 30% too low."}, "notes": ["The force constants are from frozen waves at 6 distinct wavevectors, on a superlattice that is at least 11 Å across.", "The LO–TO splitting is from Born charges and ε∞ found by perturbation theory with r²SCAN.", "The optical frequencies at Γ are without the shift of the longitudinal modes.", "The sums over the modes are given whether or not the crystal survives to each temperature, and leave out anharmonicity and thermal expansion.", "An instability between the calculated wavevectors could be missed, as could a weak one to a uniform strain.", "The Debye temperature is that of a Debye spectrum with the same mean frequency, and can lie far from the usual one, which rests on the sound waves.", "The dispersion's lines are in the reciprocal axes of the conventional cell, and run from Γ up to the wave that doubles the primitive cell. A point with * is interpolated, which is least sure for the lowest branches, and can make a real mode imaginary. At ζ = 0 the longitudinal modes have their shift for that direction.", "The remaining notes are on the crystal's structure and ground state.", "The gap in r²SCAN+rVV10 is typically 20 to 30% too narrow, by our tests."], "structure": {"cell": {"a": 5.797, "c": 5.953}, "sites": [["Cd", "1a", 0, 0, 0], ["In", "2f", 0.5, 0, 0.5], ["Se", "4n", 0.2747, 0.2747, 0.2323]], "relaxed_in": "r²SCAN+rVV10", "starting_structure": "a calculated one from the Materials Project"}, "values": {"has_imaginary_modes": false, "highest_frequency_cm-1": 239, "optical_frequencies_at_gamma_cm-1": [50, 50, 54, 67, 80, 80, 143, 163, 177, 177, 183, 183, 188, 191, 209, 209, 210, 215], "highest_longitudinal_frequency_at_gamma_cm-1": 237, "frequencies_at_zone_boundary_cm-1": {"A": [24, 29, 29, 45, 48, 52, 52, 61, 119, 163, 163, 164, 168, 182, 184, 191, 191, 203, 215, 215, 217], "M": [29, 45, 45, 52, 61, 61, 69, 75, 101, 145, 156, 156, 183, 183, 187, 187, 197, 202, 204, 224, 224], "R": [32, 45, 53, 55, 63, 66, 69, 84, 92, 146, 148, 155, 172, 174, 196, 202, 202, 203, 207, 213, 224], "Z": [38, 38, 49, 49, 56, 64, 79, 83, 83, 144, 146, 171, 171, 184, 188, 188, 194, 204, 204, 217, 239], "X": [41, 43, 52, 54, 62, 65, 72, 81, 90, 134, 153, 164, 171, 178, 189, 201, 203, 207, 210, 210, 229]}, "dispersion_cm-1": {"(ζ, 0, 0)": {"ζ = 0": [0, 0, 0, 50, 50, 54, 67, 80, 83, 143, 163, 177, 178, 183, 188, 191, 200, 209, 209, 215, 228], "ζ = 1/8*": [13, 16, 22, 51, 52, 54, 67, 80, 84, 142, 163, 173, 176, 183, 186, 193, 203, 208, 210, 213, 228], "ζ = 1/4*": [25, 30, 42, 53, 55, 57, 67, 81, 87, 139, 164, 164, 174, 182, 185, 198, 206, 207, 209, 210, 228], "ζ = 3/8*": [35, 40, 52, 55, 57, 61, 70, 81, 89, 136, 156, 164, 172, 179, 187, 202, 203, 207, 210, 210, 229], "ζ = 1/2": [41, 43, 52, 54, 62, 65, 72, 81, 90, 134, 153, 164, 171, 178, 189, 201, 203, 207, 210, 210, 229]}, "(ζ, ζ, 0)": {"ζ = 0": [0, 0, 0, 50, 50, 54, 67, 80, 83, 143, 163, 177, 178, 183, 188, 191, 200, 209, 209, 215, 228], "ζ = 1/8*": [13, 22, 34, 51, 54, 55, 67, 80, 86, 141, 164, 171, 173, 183, 191, 191, 200, 209, 212, 212, 227], "ζ = 1/4*": [24, 42, 52, 54, 56, 60, 69, 75, 92, 138, 160, 165, 168, 184, 190, 193, 201, 208, 208, 217, 226], "ζ = 3/8*": [30, 47, 50, 56, 58, 62, 67, 73, 98, 141, 156, 160, 174, 184, 187, 193, 199, 204, 204, 222, 224], "ζ = 1/2": [29, 45, 45, 52, 61, 61, 69, 75, 101, 145, 156, 156, 183, 183, 187, 187, 197, 202, 204, 224, 224]}, "(0, 0, ζ)": {"ζ = 0": [0, 0, 0, 50, 50, 54, 72, 80, 80, 143, 170, 177, 177, 183, 183, 188, 191, 209, 209, 209, 237], "ζ = 1/8*": [13, 13, 20, 50, 50, 56, 73, 80, 80, 142, 167, 176, 176, 183, 183, 189, 189, 208, 208, 211, 237], "ζ = 1/4*": [25, 25, 38, 50, 50, 59, 75, 81, 81, 141, 160, 174, 174, 185, 185, 187, 191, 206, 206, 214, 238], "ζ = 3/8*": [34, 34, 50, 50, 51, 63, 78, 82, 82, 142, 151, 172, 172, 185, 187, 187, 193, 204, 204, 216, 239], "ζ = 1/2": [38, 38, 49, 49, 56, 64, 79, 83, 83, 144, 146, 171, 171, 184, 188, 188, 194, 204, 204, 217, 239]}}, "density_of_states": {"bin_width_cm-1": 20, "percent_of_modes": [0, 7, 18, 12, 5, 1, 2, 8, 11, 15, 17, 5]}, "mean_frequency_cm-1": 132, "mean_frequency_by_element_cm-1": {"Cd": 101, "In": 124, "Se": 144}, "debye_temperature_of_the_mean_frequency_K": 254, "widest_gap_cm-1": 15, "branch_groups": [{"branches": 9, "range_cm-1": [0, 119], "kinetic_energy_percent": {"Se": 43, "In": 37, "Cd": 21}}, {"branches": 12, "range_cm-1": [134, 239], "kinetic_energy_percent": {"Se": 68, "In": 22}}], "zero_point_energy_meV_per_atom": 24.6, "vibrational_free_energy_meV_per_atom": {"50 K": 23, "100 K": 17, "200 K": -9, "298 K": -47, "600 K": -205, "1000 K": -474}, "vibrational_entropy_J_per_K_mol_atoms": {"50 K": 7.5, "100 K": 17.4, "200 K": 31.8, "298 K": 41.1, "600 K": 58.2, "1000 K": 70.8}, "isochoric_heat_capacity_J_per_K_mol_atoms": {"50 K": 10.5, "100 K": 18.1, "200 K": 22.8, "298 K": 23.9, "600 K": 24.7, "1000 K": 24.8}, "isochoric_specific_heat_at_298_K_J_per_g_K": 0.254, "mean_on_site_force_constant_N_per_m": {"Cd": 92, "In": 140, "Se": 116}, "rms_displacement_along_one_axis_at_298_K_Å": {"Cd": 0.136, "In": 0.124, "Se": 0.124}, "rms_displacement_along_one_axis_at_0_K_Å": {"Cd": 0.047, "In": 0.043, "Se": 0.046}, "rms_displacement_by_axis_at_298_K_Å": {"Cd": {"c": 0.128, "perpendicular to c": 0.141}, "In": {"c": 0.131, "perpendicular to c": 0.12}, "Se": {"c": 0.123, "perpendicular to c": 0.124}}}, "ground_state": {"method": "r²SCAN+rVV10", "program": "dft", "energy_above_hull_meV_per_atom": 0, "magnetic_order": "none"}, "notes_on_the_results": {"notes": ["The zone's boundary is listed only where a wave doubles the cell. The softest mode there has 57% of its kinetic energy on In and 43% on Se, and moves the atoms mostly perpendicular to c. In moves furthest."]}, "run_times": {"this_property": ["r²SCAN+rVV10 single point, 9 runs (7 atoms, 128 k-points): 13 to 24 s each on 4 vCPUs (AMD EPYC), summing to 3.1 min.", "r²SCAN+rVV10 single point, 23 runs (14 atoms): from 13 s to 19 s (both of those: 4×4×4 k-mesh) on 16 vCPUs (AMD EPYC), summing to 6.5 min.", "r²SCAN DFPT permittivity and Born charges with their ground state (7 atoms, 108 k-points, further k-points of its own for the field's response): 23 s on 16 vCPUs (AMD EPYC).", "phonopy, phonon spectrum and thermal properties from given force constants (7 atoms): 1 s on 4 vCPUs (AMD EPYC).", "phonopy, phonon density of states from given force constants (7 atoms): 1 s on 4 vCPUs (AMD EPYC).", "phonopy, phonon dispersion from given force constants (7 atoms): 1 s on 4 vCPUs (AMD EPYC).", "Together these used 2.0 vCPU-hours."]}}